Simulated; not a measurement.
{"formula": "CsLi2(NH2)3", "space_group": "Cmcm", "property": "effective masses", "method": {"name": "r²SCAN+rVV10 without spin–orbit coupling or phonons, as the bare bands' conductivity masses, averaged over each edge's carriers at 300 K", "program": "The DFT code and BoltzTraP2 26.3.1", "known_error": "In our tests against HSE06 with spin–orbit coupling, r²SCAN's mean masses were 8% off for the electrons of 12 semiconductors and 13% off for the holes of nine, which were mostly too light."}, "notes": ["A carrier's mass is the harmonic mean over directions.", "The distance to the next band is the least at one k-point, among the states within 0.1 eV of the edge.", "The remaining notes are on the crystal's structure and ground state.", "The gap in r²SCAN+rVV10 is typically 20 to 30% too narrow, by our tests."], "caution": "The crystal's structure or ground state is in some doubt; see the notes after the results.", "values": {"electron_mass_mₑ": 0.48, "electron_masses_by_direction_mₑ": {"along c": 0.44, "along a": 0.45, "along b": 0.58}, "electron_density_of_states_mass_mₑ": 0.48, "effective_density_of_conduction_states_at_300_K_per_cm3": 8.2e+18, "conduction_bottom_at": "Γ", "distance_to_the_next_conduction_band_eV": 0.93, "hole_mass_mₑ": 1.6, "hole_masses_by_direction_mₑ": {"along c": 0.66, "along b": 4.9, "along a": 5.6}, "hole_density_of_states_mass_mₑ": 2.3, "effective_density_of_valence_states_at_300_K_per_cm3": 8.8e+19, "valence_top_at": "Γ", "distance_to_the_next_valence_band_eV": 0.28}, "structure": {"cell": {"a": 8.626, "b": 10.992, "c": 5.362}, "sites": [["Cs", "4c", 0, 0.2052, 0.25], ["Li", "8e", 0.3561, 0, 0], ["N", "4c", 0, 0.5966, 0.25], ["N", "8g", 0.2268, 0.9027, 0.25], ["H", "8g", 0.0913, 0.6559, 0.25], ["H", "8g", 0.1181, 0.9397, 0.25], ["H", "8g", 0.2026, 0.812, 0.25]], "relaxed_in": "r²SCAN+rVV10", "starting_structure": "a measured one from the Crystallography Open Database"}, "ground_state": {"method": "r²SCAN+rVV10", "program": "dft", "energy_above_hull_meV_per_atom": 0, "magnetic_order": "none"}, "notes_on_the_results": {"notes": ["The remaining notes are on the crystal's structure and ground state.", "Learned potentials relaxed some other structures of this formula and put them higher, and DFT didn't calculate them, so one may still be lower."]}, "run_times": {"this_property": ["r²SCAN+rVV10 single point with band energies, 6 runs (24 atoms, 48 k-points): from 4 s (bands at 45 k-points) to 34 s (bands at 129 k-points) on 16 vCPUs, summing to 78 s.", "BoltzTraP2, band interpolation and Boltzmann transport (24 atoms, 3 bands, 350 irreducible k-points): 9 s on 4 vCPUs (AMD EPYC).", "Together these used 21 vCPU-minutes."]}}